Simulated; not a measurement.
{"what": "The passage of one Hf atom through monolayer 1H-TaS₂ with O in place of one S of the upper face.", "series": ["Metals through monolayer 1H-TaS₂ with O in place of one S of the upper face (the metal changes)", "Hf through openings in monolayer 1H-TaS₂ (the opening changes)", "Hf through sheets with O in place of one chalcogen of the upper face (the sheet changes)"], "method": "Plane-wave PAW DFT in our DFT code, with a smooth cutoff about 540 eV, Gaussian smearing of 0.1 eV, a dipole correction and a search for lower electronic states at each minimum and top. Structures, and every value that names no other method, are from rev-vdW-DF2 on a shifted 2×2 k-mesh, at its own lattice constant. The values of r²SCAN+rVV10, RPBE are single points at those structures, and not their own minima or saddles. RPBE has no dispersion. In our tests r²SCAN+rVV10 made cells of this sheet magnetic with no guest, which is probably false and makes that method's values noisy. Each value under energies includes the change that rev-vdW-DF2 gave on a shifted 4×4 k-mesh. The periodic cell is neutral, with one guest, and the sheet free-standing, with no substrate, metal film or field. Energies are static, with no zero-point or thermal terms, and with collinear spin and no spin–orbit coupling.", "search": "The learned potential PET-MAD-S 1.6 proposed the structures: it dropped the atom on up to ten spots of each face (or of one, where they're alike) and put it at 16 random places in the sheet, all within 2.5 Å of the defect's middle, and relaxed 14 ways through, of which 3 had their minima relaxed in DFT. The minima and tops given here were then relaxed in rev-vdW-DF2, with every atom free and the cell fixed, the tops by a climbing elastic band. The atom was also dropped into the widest channel in rev-vdW-DF2 itself. The path is the lowest over all those hops, which may be joined through copies by symmetry. Hops that looked far lower than the highest weren't climbed. No path was tried on which the atom stays behind in place of one of the sheet's, so a lower route may exist.", "lab_check": "The barriers are unchecked, as we found no measured one for a metal's passage through a known opening. Against related measurements, mostly on supported sheets or bulk crystals, r²SCAN+rVV10 missed two of our marks. Taking a top under the free atom's energy plus 0.3 eV as passable, it gave 4 of 5 reported outcomes (3 of them inferred with DFT's help), but not the only one that was blocked, Au at bilayer silica. For K on graphene it gave a binding 46% (0.46 eV) stronger, and a height just over 7% lower, than those on graphite, against marks of 25% and 7%. It met our marks on 6 bond lengths in graphene's holes (1.2% off on average; 4 are EXAFS fits of N-doped carbon powders) and on adatoms' sites and magnetism (5 of 6 right, but not Co's site).", "known_errors": "The search can miss a lower path or minimum. A second one, with other random starts and twice the effort, moved 5 of 58 random cases' barriers by over 0.1 eV: one down by 0.4 eV (53%), and four up by 8 to 14%. Another learned potential led DFT to a barrier over 0.1 eV lower in 2 of 27 (by 4 to 5%), and to such a deeper minimum in 1 of 28 (by 7% of its binding). Cells about twice as large moved 10 barriers by 0.05 eV on average (1.5% of their mean, but 45% of the smallest), and their binding energies by up to 7%, though the cases that depend most on the k-mesh weren't among them. In 4 cases VASP, on the same structures, differed by up to 0.02 eV in the barrier (at most 8%) and up to 0.13 eV in the binding energy (29% of that one).", "definitions": "A minimum counts if the guest has pulled none of the sheet's atoms from its place and lies within 3.3 Å of the defect's axis, or else only where no other was found. A landing is the lowest such one that an atom dropped from that side relaxed into, which can lie within the sheet, or at which the proposed paths stopped at over 2.1 Å from the middle on that side, if the way from there has the same top. A barrier is the path's top over that landing, so it leaves out the energy to get away again afterwards. The binding energy is the free atom's and the empty sheet's, less that of the deepest minimum that counts, which needn't lie on the path. A height is over the sheet's middle plane, as that lies about the atom. The solid metal is hcp Hf.", "empty_sheet": {"cell": "Ta16O1S31", "unstrained_lattice_constant_A": 3.325, "faces_are_alike": false, "widest_straight_channel_radius_to_the_nuclei_A": 1.86, "cell_moment_muB": {"rev-vdW-DF2": 0.0, "r²SCAN+rVV10": 0.16, "RPBE": 0.0}, "work_function_of_the_upper_face_eV": 6.12, "about": "This is the lowest form that was found from starts near the plain cut. One whose atoms have hopped to other sites could be lower.", "largest_move_as_the_opening_relaxed_A": 0.2}, "free_atom_moment_muB": {"rev-vdW-DF2": 2.0, "r²SCAN+rVV10": 2.0, "RPBE": 2.0}, "energies": {"barrier_from_above_eV": {"rev-vdW-DF2": 3.3, "r²SCAN+rVV10": 3.35, "RPBE": 2.88}, "barrier_from_below_eV": {"rev-vdW-DF2": 2.84, "r²SCAN+rVV10": 2.89, "RPBE": 2.51}, "binding_energy_eV": {"rev-vdW-DF2": 7.7, "r²SCAN+rVV10": 7.74, "RPBE": 6.8}, "top_over_the_free_atom_eV": {"rev-vdW-DF2": -4.4, "r²SCAN+rVV10": -4.38, "RPBE": -3.92}, "deepest_minimum_over_the_solid_metal_eV": {"rev-vdW-DF2": -1.22}, "top_over_the_solid_metal_eV": {"rev-vdW-DF2": 2.08}, "deepest_minimum_over_an_adatom_on_the_perfect_sheet_eV": {"rev-vdW-DF2": -0.55, "r²SCAN+rVV10": -0.71, "RPBE": -0.5}, "top_over_an_adatom_on_the_perfect_sheet_eV": {"rev-vdW-DF2": 2.75, "r²SCAN+rVV10": 2.64, "RPBE": 2.38}}, "agreement": {"barrier_from_above": "The 3 functionals span 0.47 eV (14% of rev-vdW-DF2's value), and agree on the sign.", "binding_energy": "The 3 functionals span 0.94 eV (12% of rev-vdW-DF2's value), and agree on the sign.", "top_over_the_free_atom": "The 3 functionals span 0.48 eV (11% of rev-vdW-DF2's value), and agree on the sign."}, "rates": {"about": "log₁₀ of the passages a second of an atom at the upper landing, by Arrhenius's law with an assumed, and not calculated, attempt frequency of 10¹³ per second. It leaves out getting away on the far side, and the atom's leaving by easier ways.", "at_100_C": {"rev-vdW-DF2": -31.6, "r²SCAN+rVV10": -32.2, "RPBE": -25.9, "spread_in_decades": 6.3}, "at_400_C": {"rev-vdW-DF2": -11.7, "r²SCAN+rVV10": -12.1, "RPBE": -8.6, "spread_in_decades": 3.5}}, "landing_from_above": {"height_A": 2.25, "nearest_neighbours_A": {"O": [1.96], "S": [2.37, 2.37], "Ta": [2.9, 2.91, 3.24]}, "guest_hirshfeld_moment_muB": 0.0, "guest_bader_charge_e": 1.66, "largest_move_of_a_sheet_atom_A": 0.17, "cell_moment_muB": {"rev-vdW-DF2": 0.0, "r²SCAN+rVV10": 1.79, "RPBE": 0.0}, "work_function_of_the_upper_face_eV": 5.19}, "landing_from_below": {"height_A": -2.41, "nearest_neighbours_A": {"S": [2.32, 2.32, 2.34], "Ta": [3.08, 3.08, 3.08]}, "guest_hirshfeld_moment_muB": 0.0, "guest_bader_charge_e": 1.56, "largest_move_of_a_sheet_atom_A": 0.33, "cell_moment_muB": {"rev-vdW-DF2": 0.0, "r²SCAN+rVV10": 0.13, "RPBE": 0.0}, "work_function_of_the_upper_face_eV": 6.02}, "top_of_the_path": {"height_A": -1.15, "nearest_neighbours_A": {"O": [2.0], "S": [2.29, 2.49, 2.52], "Ta": [3.09, 3.15, 3.24, 3.5]}, "guest_hirshfeld_moment_muB": 0.0, "guest_bader_charge_e": 1.93, "sheet_bonds_opened": ["O–Ta from 2.10 to 4.25 Å", "S–Ta from 2.51 to 4.46 Å", "S–Ta from 2.48 to 3.99 Å", "S–Ta from 2.51 to 4.32 Å", "S–Ta from 2.49 to 4.59 Å"], "sheet_bonds_made": ["S–Ta from 4.22 to 2.41 Å"], "largest_move_of_a_sheet_atom_A": 2.37, "cell_moment_muB": {"rev-vdW-DF2": 0.0, "r²SCAN+rVV10": 0.55, "RPBE": 0.0}, "work_function_of_the_upper_face_eV": 5.66, "energy_of_bending_the_sheet_alone_eV": 6.56}, "path": {"about": "From above to below, in rev-vdW-DF2, without the finer mesh. Energies count from the landing from above, and the images' include the smearing's entropy.", "steps": [{"minimum_eV": 0.0, "height_A": 2.25, "nearest_neighbours_A": {"O": [1.96], "S": [2.37, 2.37], "Ta": [2.9, 2.91, 3.24]}}, {"hop": "climbed", "top_eV": 2.32, "images_height_A": [2.25, 2.17, 2.04, 1.74, 1.33, 1.12, 0.8, 0.94, 0.83], "images_eV": [0.0, 0.42, 1.34, 1.65, 1.78, 2.31, 1.95, 1.62, 1.59], "images_cell_moment_muB": [0, 0, 0, 0, 0, 0, 0, 0, 0]}, {"minimum_eV": 1.58, "height_A": 0.83, "nearest_neighbours_A": {"O": [1.98], "S": [2.43, 2.46, 2.62, 2.7], "Ta": [3.04, 3.12, 3.12, 3.31]}}, {"hop": "climbed", "top_eV": 3.31, "images_height_A": [0.83, 0.71, 0.37, -0.25, -0.61, -1.15, -1.14, -1.11, -1.43], "images_eV": [1.59, 1.85, 2.39, 2.7, 3.04, 3.33, 3.08, 2.78, 2.8], "images_cell_moment_muB": [0, 0, 0, 0, 0, 0, 0, 0, 0]}, {"minimum_eV": 2.78, "height_A": -1.43, "nearest_neighbours_A": {"O": [2.03], "S": [2.32, 2.55, 2.57, 2.7], "Ta": [3.06, 3.15, 3.22, 3.55]}}, {"hop": "climbed", "top_eV": 3.05, "images_height_A": [-1.43, -1.61, -1.74, -1.87, -1.92], "images_eV": [2.8, 3.05, 2.61, 1.77, 1.49], "images_cell_moment_muB": [0, 0, 0, 0, 0]}, {"minimum_eV": 1.49, "height_A": -1.92, "nearest_neighbours_A": {"O": [2.15], "S": [2.32, 2.47, 2.48], "Ta": [2.95, 2.95, 3.4, 3.47]}}, {"hop": "not climbed, as it looked far lower than the highest"}, {"minimum_eV": 0.46, "height_A": -2.41, "nearest_neighbours_A": {"S": [2.32, 2.32, 2.34], "Ta": [3.08, 3.08, 3.08]}}], "crosses_this_far_from_the_axis_A": 1.5, "higher_paths_tops_eV": [3.61, 3.63]}, "structures": {"about": "Cartesian positions in Å, from rev-vdW-DF2, of the guest and of 24 of the sheet's atoms about its way.", "cell": [[13.302, 0.0, 0.0], [-6.651, 11.52, 0.0], [0.0, 0.0, 17.0]], "empty": ["Ta -1.56 0.92 -0.04", "O 0.02 -0.03 0.97", "S 0.00 0.00 -1.77", "Ta -3.33 3.86 0.03", "S -1.64 2.83 1.54", "S -1.69 2.88 -1.56", "Ta -0.03 -1.82 -0.04", "S 1.62 -2.82 1.55", "S 1.64 -2.88 -1.55", "Ta 1.55 0.95 -0.03", "S 3.25 0.01 1.54", "S 3.32 0.02 -1.54", "Ta 0.03 3.80 -0.02", "S 1.65 2.83 1.56", "S 1.69 2.87 -1.58", "Ta 3.33 -1.94 -0.01", "Ta 5.00 0.95 0.03", "Ta 3.31 3.86 0.02", "Ta -5.01 0.96 0.03", "S -3.26 0.00 1.53", "S -3.33 0.02 -1.54", "Ta -3.29 -1.94 -0.02", "S -1.62 -2.84 1.56", "S -1.64 -2.90 -1.58"], "landing_from_above": ["Hf 0.00 1.45 2.24", "Ta -1.65 0.92 -0.09", "O 0.00 -0.14 1.09", "S 0.00 0.02 -1.71", "Ta -3.37 3.87 0.00", "S -1.77 2.90 1.63", "S -1.66 2.89 -1.53", "Ta 0.00 -1.89 -0.09", "S 1.63 -2.85 1.52", "S 1.67 -2.89 -1.60", "Ta 1.64 0.91 -0.09", "S 3.23 -0.01 1.57", "S 3.35 0.01 -1.59", "Ta 0.01 3.84 0.05", "S 1.77 2.90 1.63", "S 1.66 2.89 -1.53", "Ta 3.30 -1.90 -0.02", "Ta 4.96 0.95 0.04", "Ta 3.37 3.87 0.00", "Ta -4.94 0.95 0.04", "S -3.23 -0.02 1.58", "S -3.35 0.01 -1.59", "Ta -3.30 -1.91 -0.02", "S -1.63 -2.85 1.52", "S -1.67 -2.89 -1.60"], "landing_from_below": ["Hf 0.00 1.98 -2.53", "Ta -1.61 0.88 -0.15", "O 0.00 0.04 0.82", "S 0.01 -0.28 -1.95", "Ta -3.39 3.90 0.09", "S -1.61 2.79 1.45", "S -1.89 3.00 -1.63", "Ta 0.00 -1.86 -0.01", "S 1.63 -2.81 1.58", "S 1.65 -2.95 -1.52", "Ta 1.61 0.88 -0.15", "S 3.22 0.03 1.52", "S 3.37 0.00 -1.62", "Ta 0.00 3.85 -0.08", "S 1.61 2.79 1.45", "S 1.89 2.99 -1.63", "Ta 3.30 -1.89 -0.02", "Ta 4.98 0.94 0.04", "Ta 3.39 3.90 0.09", "Ta -4.97 0.94 0.03", "S -3.22 0.03 1.52", "S -3.36 0.00 -1.62", "Ta -3.30 -1.89 -0.02", "S -1.64 -2.81 1.58", "S -1.65 -2.95 -1.52"], "top_of_the_path": ["Hf -0.26 0.97 -1.49", "Ta -3.50 1.10 -1.38", "O 0.30 -0.03 0.15", "S 0.26 -0.75 -2.91", "Ta -3.27 4.02 0.33", "S -1.64 2.85 1.69", "S -1.90 2.89 -1.61", "Ta 0.12 -2.03 -0.60", "S 1.54 -2.68 1.40", "S 1.97 -3.03 -1.67", "Ta 1.98 1.00 0.64", "S 3.47 -0.15 1.99", "S 3.36 0.07 -1.22", "Ta -0.09 3.97 0.30", "S 1.62 2.97 1.93", "S 1.51 2.70 -1.23", "Ta 3.46 -1.98 0.11", "Ta 5.04 1.05 0.34", "Ta 3.32 3.80 0.22", "Ta -5.28 1.30 0.81", "S -3.20 0.11 0.76", "S -3.19 -0.65 -2.78", "Ta -3.28 -1.98 -0.59", "S -1.56 -2.58 1.11", "S -1.58 -3.19 -1.93"]}, "run_times": ["relaxation with rev-vdW-DF2 in our DFT code (3 atoms): 9 s on 8 vCPUs (AMD EPYC).", "starting structures, relaxed by the learned potential PET-MAD-S 1.6 (48 atoms): 43 s on 4 vCPUs (AMD EPYC).", "rev-vdW-DF2 relaxations in our DFT code, with searches for lower electronic states, 17 runs (48 to 49 atoms): 152 to 690 s each on 16 vCPUs (AMD EPYC, Intel Xeon).", "a search for resting places and paths, by the learned potential PET-MAD-S 1.6 (49 atoms): 867 s on 8 vCPUs (Intel Xeon).", "rev-vdW-DF2 climbing elastic band in our DFT code, with a search for lower electronic states at its top, 6 runs (49 atoms): 481 to 1,348 s each on 16 vCPUs (AMD EPYC, Intel Xeon).", "single points in our DFT code, with searches for lower electronic states, by rev-vdW-DF2, r²SCAN+rVV10, RPBE, 5 runs (1 to 49 atoms): 66 to 2,624 s each on 16 vCPUs (AMD EPYC).", "single points in our DFT code, with searches for lower electronic states, by rev-vdW-DF2 (48 atoms): 428 s on 16 vCPUs (AMD EPYC 9755).", "rev-vdW-DF2 relaxation of the solid metal in our DFT code (2 atoms): 13 s on 8 vCPUs (AMD EPYC)."]}